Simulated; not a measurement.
{"formula": "CsTbSiS4", "space_group": "P2_12_12_1", "property": "surface energy and band edges", "of": {"face": "(0 1 1)", "termination": "S (out of 3 S), with S at 0.29 Å, Tb at 1.17 Å, Si at 1.32 Å, 2 S (out of 3 S) at 1.81 Å and Cs at 2.35 Å beneath it as cut"}, "method": {"name": "r²SCAN+rVV10 on a slab", "program": "our DFT code"}, "notes": ["The cut isn't flat, but goes round some atoms.", "The cut breaks 8.4 Cs–S (3.42 to 3.80 Å) and 5.1 Tb–S (2.82 to 2.97 Å) bonds per nm², for the two new faces together.", "The slab is bare and stoichiometric. A learned potential (PET-OMat) chose its cut and starting positions, from which r²SCAN+rVV10 relaxed it, with its middle held.", "The remaining notes are on the crystal's structure and ground state.", "Tb is calculated as trivalent, with its 4f electrons held in the core, so their moment and levels are left out. Its PAW file is pslibrary's, regenerated with an added f projector that was set by agreement with VASP.", "The gap in r²SCAN+rVV10 is usually too narrow, but the 4f levels that are left out, above all Pr's and Tb's, can really lie inside a wide gap, and make the real one narrower still."], "caution": "Some of these results are doubtful; see the notes after them.", "structure": {"cell": {"a": 6.318, "b": 6.667, "c": 17.575}, "sites": [["Cs", "4a", -0.0016, 0.01, 0.0315], ["Tb", "4a", 0.2072, 0.5177, 0.7281], ["Si", "4a", 0.2102, 0.0196, 0.3337], ["S", "4a", 0.0547, 0.5153, 0.0945], ["S", "4a", 0.0666, 0.7477, 0.8544], ["S", "4a", 0.1043, 0.246, 0.8456], ["S", "4a", 0.111, 0.0722, 0.2202]], "relaxed_in": "r²SCAN+rVV10", "starting_structure": "a measured one from the Crystallography Open Database", "slab": {"atoms": 56, "thickness_A": 12.5, "surface_cell": {"a": 6.32, "b": 18.8, "gamma": 90.0}}}, "values": {"surface_energy_J_per_m2": null, "ionisation_energy_eV": null, "electron_affinity_eV": null}, "ground_state": {"method": "r²SCAN+rVV10", "program": "our DFT code", "energy_above_hull_meV_per_atom": 0, "magnetic_order_without_4f_moments": "none"}, "notes_on_the_results": {"notes": ["More than 3.5 Å below the face, neighbouring atoms move 0.6 Å against each other as the slab relaxes, so it may no longer be a piece of this crystal. So its figures are unreliable, and none is given as a value."], "on_the_method": {"known_error": "None applies, since it gives no value."}}, "run_times": {"this_property": ["The learned potential PET-OMat, first guess at the structure, which DFT may not use (28 atoms): 17 s on 4 vCPUs (Intel Xeon).", "The learned potential PET-OMat, screening and relaxations of candidate slabs, 4 runs: from 94 s (at most 128 atoms, 1 face) to 8.4 min (at most 128 atoms, 14 faces) on 16 vCPUs, summing to 22 min.", "Our DFT code, r²SCAN+rVV10 relaxation in a fixed cell, 7 runs (cell with vacuum): from 24 s (28 atoms, 9 k-points, 4 steps) to 2.0 min (84 atoms, 3 k-points, 7 steps) on 16 vCPUs (Intel Xeon), summing to 7.3 min.", "Our DFT code, r²SCAN+rVV10 single point, 10 runs: from 19 s (28 atoms, 12 k-points, cell with vacuum) to 3.7 min (84 atoms, 8 k-points, cell with vacuum) on 16 vCPUs (Intel Xeon), summing to 12 min.", "Our DFT code, r²SCAN+rVV10 single point, 2 runs (28 atoms): 28 s (4 k-points, cell with vacuum) and 42 s (24 k-points) on 4 vCPUs (Intel Xeon).", "Our DFT code, r²SCAN+rVV10 single point with band energies, 3 runs (cell with vacuum): from 1.8 min (56 atoms, 12 k-points, bands at 16 k-points) to 5.0 min (84 atoms, 8 k-points, bands at 14 k-points) on 16 vCPUs (Intel Xeon), summing to 12 min.", "Our DFT code, r²SCAN+rVV10 single point with band energies, 2 runs (28 atoms, bands at 1 k-point): 30 s (8 k-points) and 40 s (12 k-points) on 4 vCPUs (Intel Xeon).", "Our DFT code, HSE06 single point with band energies (28 atoms, 8 k-points, bands at 2 k-points): 3.1 min on 32 vCPUs (Intel Xeon).", "Our DFT code, HSE06 single point (28 atoms, 4 k-points, cell with vacuum): 2.7 min on 16 vCPUs (Intel Xeon).", "Our DFT code, HSE06 single point (56 atoms, 2 k-points, cell with vacuum): 33 min on 32 vCPUs (Intel Xeon).", "Together these used 34 vCPU-hours.", "These runs were for 4 cuts of its faces together."]}}